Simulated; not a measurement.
{"step": "CH3CH(CH3)OH* → CH3CH(CH2)OH* + H*", "covered_by": "Me-amd*, 4 in the cell, or 2.5 a nm²", "abbreviations": {"Me-amd": "N,N'-dimethylacetamidinate, C4H9N2"}, "face": "Ir(111)", "about": "Part of a network of reactions for the thermal atomic layer deposition of Ir on itself. The slab was cut from the crystal at rev-vdW-DF2's lattice (a = 3.859 Å), and is 11.1 Å thick, with its lowest 67% of atoms held. In rev-vdW-DF2's tests of this slab with Cl, CO and an adatom, a finer k-mesh than the energies' moved an energy of adsorption by up to 0.02 eV (1.0%), a wider cell (where the site was the same) by 0.05 eV (2.3%), and more held layers by 0.06 eV (2.9%), where the percentages are of those energies' mean size.", "method": "Plane-wave PAW DFT in our DFT code. rev-vdW-DF2 made the structures and vibrations, from starts that learned potentials proposed, and r²SCAN+rVV10, optB88-vdW and RPBE are single points on those structures. optB88-vdW is close kin to rev-vdW-DF2, so their agreement shows little. RPBE has no dispersion, so it binds large fragments too weakly, to the slab and to each other. A star marks what is adsorbed. Energies are electronic, with no zero-point energy unless they say so. PET-MAD ran with D3 dispersion. The slab is Ir150, with its lowest 100 atoms held, in a cell of 1.61 nm² by 30 Å, with a dipole correction. Its k-mesh is 2×2 shifted for structures and 3×3 shifted for energies, which are extrapolated from a Gaussian smearing of 0.2 eV. Each energy had a search for lower electronic states. rev-vdW-DF2's also tested for a magnet, and the other methods have spin only where it found one. In a bond or a structure the slab's atoms are marked (s) and the layer's (l), and z is from the slab's highest atom under the layer alone. Atoms count as bonded within 1.22 times the sum of their covalent radii plus 0.1 Å, and hollows of different stacking aren't told apart. Wavenumbers are with the slab held still, so by the reduced mass the stretch of a bond to one of its atoms is too low, by up to about half where that atom is much the lighter. The layer is held still too, so the stretch of a heavy atom's bond to one of its light atoms can be several times too low. The layer's copies are spectators, and whatever the equation names is added to them. Every structure has that same count, which stay whole on the slab but are arranged anew, and its energy is taken against the layer alone, as its own search arranged it, which needn't be the lowest way. What is added can squeeze the spectators into the rest of a small cell, which can cost more than on a wide face at this coverage. Only a metal atom that is added, bare or in a complex, may bond to spectators, and not if one of its ligands is their like. Any other bond to one counts as another species, and so as another step. Whether such a layer would form, or last at a process's temperature, isn't tested here. Each reactant and product is at its lowest found, in a cell of its own with the whole layer.", "the_layer_alone_in_rev-vdW-DF2": {"copies_by_their_bonds": {"N to 1 Ir (×2)": 4}}, "search": "The learned potential PET-MAD began 18 scans and 40 guesses with the bonds half made, tried tops in 112 further arrangements of the spectators, and refined the lowest. DFT tried 3 of its lowest paths, and a lower one may exist. Moves between sites, of the spectators too, are taken to be faster than the step.", "known_errors": ["Against 15 barriers of small molecules on Ru, Rh, Ir and NiAl, derived from measurements (three are those of functionals that match molecular beams, one of them RPBE), the mean absolute error was 0.41 eV (46% of the mean size) in rev-vdW-DF2, 0.50 (55%) in r²SCAN+rVV10, 0.35 (39%) in optB88-vdW and 0.16 (18%) in RPBE. On average rev-vdW-DF2 put the 7 from the gas 0.56 eV (77%) too low, the 5 splittings on the surface 0.29 eV (31%) too low and the 3 recombinations 0.28 eV (22%) too high. In rev-vdW-DF2, 29 differences between them of over 0.2 eV (0.87 on average) were 58% off, and 86% had the right sign. So rev-vdW-DF2 missed our pass mark (0.2 eV and 25%, with differences under 50% off and 85% right in sign). RPBE met it. Trends between faces are barely tested. No measured case had a halogen, a precursor or a large ligand, or was on Mo or a silicide.", "That check is of clean faces. Among spectators only two values were checked, water's binding among O on Ru and CO's barrier to burning among O on Rh (with 0.44 of a layer, against the measured 0.5), and the mean absolute error was 0.18 eV (20% of the mean size) in rev-vdW-DF2, 0.33 (37%) in r²SCAN+rVV10, 0.18 (21%) in optB88-vdW and 0.27 (30%) in RPBE. These are too few for a pass.", "A lower arrangement may exist. A fragment that is no step's reactant has seldom had such a start.", "Of 161 random states and tops on covered faces, a search twice as long from another seed found one lower by over 0.1 eV for 29 (18%), by 1.12 eV at most, and only a higher one for 25. It found one for 1 of the 2 that had none.", "In 14 random cases with no spin in the narrower cells, VASP's r²SCAN+rVV10 gave the saddles' heights over their two ends within 0.008 eV of this program's on average (1.0% of their mean size), and 0.04 eV at worst."], "outcome": "The top is a saddle that was converged on DFT's forces, with a negative curvature along its mode. DFT relaxations from its two sides gave the structures before and after it. Those could stop at 0.05 eV/Å, so either may be a shelf and no true minimum.", "top_above_the_reactants_eV": {"covered": {"rev-vdW-DF2": 1.03, "r²SCAN+rVV10": 0.96, "optB88-vdW": 1.16, "RPBE": 1.33, "range": "0.37 eV, 33% of their mean size (0.20 eV without RPBE)"}, "clean": {"rev-vdW-DF2": 0.66, "r²SCAN+rVV10": 0.59, "optB88-vdW": 0.78, "RPBE": 0.91}}, "top_above_the_free_molecule_eV": {"covered": {"rev-vdW-DF2": 0.26, "r²SCAN+rVV10": 0.09, "optB88-vdW": 0.22, "RPBE": 1.67, "range": "1.58 eV, 282% of their mean size (0.17 eV without RPBE)", "signs": "agree"}, "clean": {"rev-vdW-DF2": -0.2, "r²SCAN+rVV10": -0.5, "optB88-vdW": -0.13, "RPBE": 0.95}}, "rise_of_the_top_from_the_clean_face_eV": {"rev-vdW-DF2": 0.46, "r²SCAN+rVV10": 0.59, "optB88-vdW": 0.35, "RPBE": 0.72, "range": "0.37 eV, 70% of their mean size (0.24 eV without RPBE)", "signs": "agree"}, "rates": {"about": "By transition-state theory, at kT/h over the highest in free energy of the top and the two sides, with no tunnelling, diffusion or count of equivalent paths. Where two fragments meet, a constant is per site, and is to be multiplied by both coverages. The adsorbate's atoms vibrate harmonically on a rigid slab, with imaginary modes and those under 50 cm⁻¹ raised to that, which understates the entropy of what is loosely bound. They leave out the layer's own vibrations and the entropy of its arrangements. The products apart have no energy here, so no rise to them is counted.", "°C": [200, 300, 400], "forward": {"rev-vdW-DF2_zero_point_change_to_the_top_eV": -0.16, "rev-vdW-DF2_prefactor_over_the_top_at_300_°C_per_s": "6.7e+11", "log10_rate_constant_per_s": {"rev-vdW-DF2": [2.5, 4.2, 5.3], "r²SCAN+rVV10": [3.2, 4.8, 5.8], "optB88-vdW": [1.1, 3.0, 4.4], "RPBE": [-0.7, 1.5, 3.1], "range": [3.9, 3.3, 2.7], "range_without_RPBE": [2.1, 1.8, 1.4]}}, "from_the_gas": {"about": "Of an ideal gas that is trapped at every collision, and then either leaves or takes this step, on 15 sites a nm². It assumes a free way to where the path begins, which may be a ready hole in the layer, so the real chance may be orders of magnitude lower.", "collisions_per_site_and_s_at_10_Pa": [10000.0, 9500.0, 8700.0], "log10_chance_per_collision_if_the_way_in_is_free": {"rev-vdW-DF2": [-6.3, -5.9, -5.6], "r²SCAN+rVV10": [-4.4, -4.4, -4.3], "optB88-vdW": [-5.8, -5.5, -5.3], "RPBE": [-21.2, -18.3, -16.1], "range": [16.8, 13.9, 11.8], "range_without_RPBE": [1.9, 1.5, 1.3]}}}, "in_rev-vdW-DF2": {"apart": {"CH3CH(CH3)OH*": "no bond to the slab", "H*": "H to 1 Ir"}, "along_the_path": {"before": {"eV_against_the_top_on_the_structures_mesh": -0.95, "parting_C1–H3_Å": 1.1, "bonded": "no bond to the slab"}, "top": {"eV_against_the_top_on_the_structures_mesh": 0.0, "parting_C1–H3_Å": 1.48, "bonded": "C to 1 Ir; H to 1 Ir"}, "after": {"eV_against_the_top_on_the_structures_mesh": -0.52, "parting_C1–H3_Å": 2.35, "bonded": "C to 1 Ir; H to 3 Ir"}}, "at_the_top": {"bonds_to_the_slab_Å": {"C1–Ir(s)": [2.33], "H3–Ir(s)": [1.71]}, "own_bonds_Å": {"C1–C5": 1.53, "C5–C7": 1.52, "C5–O11": 1.43}, "bader_charge_e": -0.08, "bader_charges_e": {"C1": -0.14, "C5": 0.51, "C7": 0.03, "O11": -1.08}, "work_function_eV": {"the_layer_alone": 3.1, "with_it": 3.19}, "wavenumbers_cm-1": "913i 69 76 111 150 167 230 273 412 433 463 481 559 755 836 911 966 1019 1076 1103 1126 1237 1294 1330 1353 1389 1423 1439 1681 2741 2934 2965 2996 3015 3050 3242", "to_the_nearest_spectators_Å": ["H2–H(l) 2.30", "H2–H(l) 2.34", "H9–H(l) 2.38"], "structure_Å": "C1 0.00 0.00 2.33; H2 1.05 0.29 2.40; H3 -0.95 -0.34 1.24; H4 -0.14 -0.98 2.82; C5 -0.87 1.08 2.97; H6 -0.82 2.00 2.33; C7 -0.35 1.42 4.37; H8 -0.34 0.52 5.00; H9 -1.01 2.17 4.84; H10 0.67 1.83 4.31; O11 -2.23 0.69 3.13; H12 -2.64 0.67 2.22; Ir(s) 0.23 -0.17 0.02; H(l) 2.83 -1.17 2.25; H(l) 3.12 1.01 3.24; H(l) -1.11 4.54 4.82"}}, "notes": ["CH3CH(CH3)OH* is bound differently on the clean face (O to 1 Ir), so the two faces' values are of unlike states.", "Some of the clean face's values are from a cell of another width.", "In RPBE the reactant lies above the free molecule at this structure, so barriers and rates from that state mean little there."], "doubts": ["The barrier to getting through the layer from the gas has no estimate here, and may be what limits this step."], "run_times": ["a search for a fragment's layers with the learned potential PET-MAD (270 atoms): 10,262 s on 16 vCPUs (AMD EPYC).", "anneals by molecular dynamics, and relaxations with a learned potential, and not DFT (210 atoms): 48 s on one shared H100.", "relaxations with a learned potential, and not DFT (210 atoms): 1 s on one shared H100.", "rev-vdW-DF2 relaxation of a slab in our DFT code, 4 runs (210 atoms): 426 to 557 s each on 16 vCPUs (AMD EPYC).", "rev-vdW-DF2 single point on a slab in our DFT code, with a search for lower electronic states, 2 runs (210 to 222 atoms): 985 to 1,086 s each on 32 vCPUs (Intel Xeon).", "a search for a fragment's poses with the learned potential PET-MAD (162 atoms): 1,286 s on 16 vCPUs (Intel Xeon).", "a search for a step's saddles with the learned potential PET-MAD, 2 runs (162 to 222 atoms): 1,640 to 3,292 s each on 16 vCPUs (Intel Xeon).", "a search for a fragment's poses among spectators with the learned potential PET-MAD (222 atoms): 2,295 s on 16 vCPUs (Intel Xeon).", "rev-vdW-DF2 search for a saddle and its ends in our DFT code, with the learned potential PET-MAD choosing the steps (222 atoms): 9,479 s on 16 vCPUs (Intel Xeon).", "r²SCAN+rVV10 single point on a slab in our DFT code, with a search for lower electronic states, 2 runs (210 to 222 atoms): 612 to 1,077 s each on 32 vCPUs (Intel Xeon).", "optB88-vdW single point on a slab in our DFT code, with a search for lower electronic states, 2 runs (210 to 222 atoms): 161 to 194 s each on 32 vCPUs (AMD EPYC, Intel Xeon).", "RPBE single point on a slab in our DFT code, with a search for lower electronic states, 2 runs (210 to 222 atoms): 122 to 217 s each on 32 vCPUs (AMD EPYC, Intel Xeon).", "rev-vdW-DF2 single point on a slab in our DFT code, with a search for lower electronic states (210 atoms): 254 s on 16 vCPUs (Intel Xeon).", "rev-vdW-DF2 force constants of an adsorbate by finite differences in our DFT code, 2 runs (222 atoms): 2,746 to 2,825 s each on 16 vCPUs (Intel Xeon)."]}